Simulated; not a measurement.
{"property": "binding energies and charge levels of a defect pair", "host": "SiGe, ordered as zinc blende (the real alloy is random)", "formula": "SiGe", "space_group": "F-43m", "defect": "Sb on a site of Si next to an interstitial F", "symbol": "Sb_Si–F_i", "method": "The defects' values and the gaps are calculated by DFT, and not measured. The main ones are the hybrid HSE06's, with r²SCAN's beside them where those were obtained. The program is the DFT code, a plane-wave PAW code, at 420 eV, with one mean-value k-point in each supercell. In every functional the cell is held at r²SCAN's lattice, and the host's sites and the distances between them are r²SCAN's. At each charge r²SCAN relaxed many starts in the small cell (sites, bonds made or broken, spins and random moves), and the best of those in the main cell. HSE06 then relaxed the best few at the charges that might be stable, with further starts where a carrier might settle on one atom. In the main cell the lowest states' energies add r²SCAN's change from that k-point to a 2×2×2 mesh. Charged cells have Kumagai and Oba's correction (Phys. Rev. B 89, 195205), by our own code, with the static permittivity. Band edges are the perfect crystal's in the same functional, a hybrid's from a coarse mesh plus r²SCAN's change to a fine one, and they aren't shifted to the measured gap. As a check of the size, r²SCAN's lowest structures were relaxed again in the large cell. There is no spin–orbit coupling, dispersion term or vibrational energy. Each run's spin is collinear and fixed. Open shells with no net spin were tried only on dangling bonds in a covalent crystal, or where some moments had turned over by themselves. Holes on separate anions were mostly tried only with parallel spins, so their net spin is undecided.", "known_error": "Against 60 measured levels of pairs, most of them in Si and none a deep one in an oxide, this method's HSE06 missed by 0.09 eV on average and by at most 0.42, so close levels or spins may be in the wrong order, and 14 of the 60 came out metastable or at or beyond a band's edge. Against 18 measured binding energies HSE06 missed by 0.21 eV on average and by at most 0.74, nearly always binding too strongly. Other functionals' values weren't checked against measurements. Levels in wide-gap oxides and nitrides are probably less sure, since they move with the share of exact exchange. The large cell moved about 95% of r²SCAN's levels and bindings by 0.09 eV or less, though it tends to move a layered host's further. Searching 61 defects again, with three times the random moves, found a lower state in HSE06 for 5 of them, by 0.2 to 0.5 eV, and at 7 of 183 stable charges.", "definitions": "The two parts are nearest neighbours of their kinds of site, and an interstitial lies beside its partner or on an atom beside it. A binding energy is the separate parts' energy less the pair's, so it's positive where they attract. At a fixed charge the parts share it in the cheapest way that their counted states allow, which may leave a hole (h⁺) or an electron (e⁻) to the crystal. At a given Fermi level each has its own stable charge, and electrons come and go at that level. A neutral defect is the lowest of its neutral state and its charged ones with their carriers given to the crystal, at the band's edge or self-trapped. Each charge has the lowest sites, shape and spin that were found for it, so a level may join states on unlike sites. Levels are thermodynamic. Stable charges, structures and unlabelled values are HSE06's. A level at or just beyond an edge is of a localised state, and may lie inside the real gap, above all where HSE06's is too narrow. Another functional's values are for the same charges, from its own valence band, and may lie outside its own gap. They're left out where no such state was obtained in it, or its lowest isn't counted. A state isn't counted if a carrier has over 30% of its weight spread on the far half of the atoms, so shallow, hydrogen-like levels are missing, and such a donor or acceptor shows as charged across the gap. Nor is one in which the host breaks down at an extreme charge, by joining its anions with more holes than the parts bring or by further atoms leaving their sites, though most that have a milder charge's shape do count, as do most pairs with v_O at +2. Such states weren't searched in full. A state's energy is its cell's less the perfect cell's, with its electrons exchanged at the valence band's top and no reservoir for its atoms. Its nearest atoms are in Å from its middle. An atom's moment is the spin in its share of the cell, which can be a neighbour's dangling bond's. A small v is a vacancy.", "notes_with_values_in_HSE06_unless_they_name_another_method": ["Some of these results are doubtful; see the notes after them."], "band_gap_eV": {"HSE06": 1.1, "r2SCAN": 0.77}, "binding_energies": {"at_fixed_charge": [{"reaction": "Sb_Si(+1) + F_i(-1) → Sb_Si–F_i(0)", "binding_eV": {"HSE06": 0.39, "r2SCAN": 0.4, "r2SCAN_in_the_large_cell": 0.4}}], "by_fermi_level_in_HSE06": [{"fermi_level": "the valence band's top", "reaction": "Sb_Si(+1) + F_i(+1) + 2 e⁻ → Sb_Si–F_i(0)", "binding_eV": {"HSE06": -0.35}}, {"fermi_level": "mid-gap", "reaction": "Sb_Si(+1) + F_i(-1) → Sb_Si–F_i(0)", "binding_eV": {"HSE06": 0.39}}, {"fermi_level": "the conduction band's bottom", "reaction": "Sb_Si(+1) + F_i(-1) → Sb_Si–F_i(0)", "binding_eV": {"HSE06": 0.39}}], "between_neutral_defects_in_HSE06": {"binding_eV": {"HSE06": 1.49}, "with_their_carriers_in_the_crystal": ["Sb_Si(+1)", "F_i(-1)"]}}, "stable_charges_in_HSE06": [0], "charge_transition_levels": [], "levels_at_or_just_beyond_an_edge_in_HSE06": [{"transition": "(+2/0)", "above_valence_band_eV": {"HSE06": -0.04, "r2SCAN": -0.27, "r2SCAN_in_the_large_cell": -0.25}, "below_conduction_band_in_HSE06_eV": 1.13}], "parts_alone": {"Sb_Si": {"stable_charges_in_HSE06": [1], "charge_transition_levels": []}, "F_i": {"stable_charges_in_HSE06": [1, -1], "charge_transition_levels": [{"transition": "(+1/-1)", "above_valence_band_eV": {"HSE06": 0.37, "r2SCAN": 0.14, "r2SCAN_in_the_large_cell": 0.15}, "below_conduction_band_in_HSE06_eV": 0.72}], "levels_of_metastable_charges_between": [{"transition": "(+1/0)", "above_valence_band_eV": {"HSE06": 0.83}, "below_conduction_band_in_HSE06_eV": 0.26}]}}, "states": [{"method": "HSE06, with r²SCAN's change to the finer mesh in its energy", "charge": 2, "stable_for_fermi_levels_eV": null, "net_spin_μB": 0, "structure": "One F lies between the sites, with 1 Si at 1.69 Å and 1 Ge at 1.98 Å. One Sb lies on a 4-fold site of Si, with 4 Ge at 2.59 to 2.62 Å and 1 F at 3.10 Å. Those two atoms are 3.10 Å apart. Of the host's other atoms, these have drawn apart: Si–Ge from 2.40 to 3.61 Å.", "energy_eV": {"HSE06": -6659.153}, "of_which_Kumagai_Oba_correction_eV": 0.498}, {"method": "HSE06, with r²SCAN's change to the finer mesh in its energy", "charge": 1, "stable_for_fermi_levels_eV": null, "net_spin_μB": 1, "structure": "One F lies between the sites, with 1 Si at 1.63 Å. One Ge lies between the sites, with 1 F at 2.28 Å, 2 Si at 2.35 Å and 1 Sb at 2.59 Å. One Sb lies on a 4-fold site of Si, with 4 Ge at 2.59 to 2.61 Å and 1 F at 3.07 Å. A 4-fold site of Ge is empty, 1.19 Å from the F, 1.10 Å from the Ge and 2.53 Å from the Sb. Its largest moments, in μB, are 0.37 on Ge.", "energy_eV": {"HSE06": -6658.715}, "of_which_Kumagai_Oba_correction_eV": 0.154}, {"method": "HSE06, with r²SCAN's change to the finer mesh in its energy", "charge": 0, "stable_for_fermi_levels_eV": [0.0, 1.1], "net_spin_μB": 0, "structure": "One Sb lies on a 4-fold site of Si, with 1 F at 2.58 Å and 4 Ge at 2.58 to 2.63 Å. One F lies between the sites, with 1 Si at 1.83 Å. Those two atoms are 2.58 Å apart.", "energy_eV": {"HSE06": -6659.23}, "of_which_Kumagai_Oba_correction_eV": 0, "nearest_atoms": ["Sb 0.64 0.79 -0.79", "F -0.64 -0.79 0.79", "Si 0.38 -1.87 1.87", "Si -2.23 -2.08 -0.75", "Si -2.23 0.75 2.08", "Ge 2.09 2.30 -2.30", "Ge -0.92 -0.74 -2.26", "Ge -0.92 2.26 0.74", "Ge 2.16 -0.73 0.73", "Ge -0.83 -0.61 3.51", "Ge -0.83 -3.51 0.61", "Ge -3.60 -0.63 0.63"], "next_state_found": {"method": "HSE06, with r²SCAN's change to the finer mesh in its energy", "higher_by_eV": {"HSE06": 0.05}, "net_spin_μB": 0, "structure": "One Sb lies on a 4-fold site of Si, with 1 F at 2.48 Å and 4 Ge at 2.60 to 2.62 Å. One F lies between the sites, with 3 Si at 2.30 to 2.39 Å, 1 Sb at 2.48 Å and 6 Ge at 2.79 to 2.96 Å. Those two atoms are 2.48 Å apart."}}], "search": {"charges_tried": [-2, -1, 0, 1, 2, 3, 4], "r2SCAN_relaxations_in_the_small_cell": 404, "r2SCAN_relaxations_in_the_main_cell": 28, "HSE06_relaxations": 6}, "host_crystal": {"lattice": "relaxed in r²SCAN", "primitive_cell_Å": ["2.7725 -2.7725 0.0000", "-2.7725 0.0000 -2.7724", "2.7725 2.7725 0.0000"], "atoms_Å": ["Ge 2.7725 2.7725 0.0000", "Si 1.3863 -1.3863 -1.3862"], "static_permittivity_in_r2SCAN_xx_yy_zz": [13.0, 13.0, 13.0], "supercells": {"small": {"atoms": 64, "nearest_image_Å": 11.1}, "main": {"atoms": 216, "nearest_image_Å": 16.6, "matrix": [[3, 6, 3], [3, 0, 3], [3, 0, -3]], "k_point": [0.23, -0.23, -0.25]}, "large": {"atoms": 512, "nearest_image_Å": 22.2}}}, "notes_on_the_results": {"notes_with_values_in_HSE06_unless_they_name_another_method": ["Sb_Si–F_i(+2) is metastable: in r²SCAN the same atoms are 0.19 eV lower as another defect, which isn't counted and wasn't itself searched. There: One Si lies 0.57 Å from a 4-fold site of Ge, with 1 F at 1.74 Å, 1 Si at 2.31 Å, 1 Ge at 2.35 Å and 1 Sb at 2.54 Å. One F lies between the sites, with 2 Si at 1.74 to 1.77 Å. One Sb lies on a 4-fold site of Si, with 1 Si at 2.54 Å, 3 Ge at 2.60 to 2.63 Å and 1 F at 3.20 Å. One Ge lies on a 4-fold site of Si, with 1 Si at 2.35 Å and 3 Ge at 2.44 to 2.45 Å.", "F_i(+1) is metastable: in r²SCAN the same atoms are 0.20 eV lower as another defect, which isn't counted and wasn't itself searched. There: One Si lies 0.56 Å from a 4-fold site of Ge, with 1 F at 1.76 Å, 2 Si at 2.33 Å and 1 Ge at 2.37 Å. One F lies between the sites, with 2 Si at 1.75 to 1.76 Å. One Ge lies on a 4-fold site of Si, with 1 Si at 2.37 Å and 3 Ge at 2.43 to 2.45 Å.", "In r²SCAN, at some Fermi levels, the atoms of F_i are lower as another defect of charge +1, which isn't counted. There: One Si lies 0.56 Å from a 4-fold site of Ge, with 1 F at 1.76 Å, 2 Si at 2.33 Å and 1 Ge at 2.37 Å. One F lies between the sites, with 2 Si at 1.75 to 1.76 Å. One Ge lies on a 4-fold site of Si, with 1 Si at 2.37 Å and 3 Ge at 2.43 to 2.45 Å."]}, "run_times": ["search of many r²SCAN relaxations, four at a time, in the small cell, 11 runs (64 to 65 atoms): 399 to 1,849 s each on 16 vCPUs (AMD EPYC).", "r²SCAN relaxation, in the main cell, 29 runs: 5 to 14 s each on one H100.", "HSE06 band edges, in the primitive cell (2 atoms): 12 s on 32 vCPUs (AMD EPYC).", "r²SCAN band edges, in the primitive cell, 2 runs (2 atoms): 7 to 19 s each on 32 vCPUs (AMD EPYC).", "HSE06 relaxation, in the main cell, 7 runs: 10 to 34 s each on one H100.", "r²SCAN single point, in the main cell on 2×2×2 k-points, 11 runs: 7 to 14 s each on one H100.", "r²SCAN single point, in the main cell, 4 runs: 4 to 6 s each on one H100.", "r²SCAN relaxation, in the large cell, 3 runs: 13 to 21 s each on one H100."]}